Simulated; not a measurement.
{"formula": "Rb2PtTe2", "space_group": "Immm", "property": "electric field gradients and quadrupole couplings", "method": {"name": "r²SCAN+rVV10", "program": "dft", "known_error": "In our tests on 74 crystals, 83 quadrupole couplings of various elements lay typically 10% from the measured ones, and within 25% four times in five, though small ones can be far off."}, "notes": ["The gradients are for atoms at rest. Vzz is the tensor's principal value of largest size. A coupling is the size of eQVzz/h, for the isotope's tabulated quadrupole moment Q (Stone, IAEA, INDC(NDS)-0833, 2021).", "Spin–orbit coupling is left out, which can move the gradients at and beside Pt and Te. In our tests it moved some heavy elements' by next to nothing, and Bi's in Bi₂Se₃ by over half.", "The remaining notes are on the crystal's structure and ground state.", "Without spin–orbit coupling, a narrow gap in r²SCAN+rVV10 of a compound of Sb, Te, Hg or Tl can be too wide as well as too narrow."], "caution": "Some of these results are doubtful; see the notes after them.", "structure": {"cell": {"a": 3.998, "b": 8.076, "c": 10.631}, "sites": [["Rb", "4i", 0, 0, 0.2976], ["Pt", "2b", 0, 0.5, 0.5], ["Te", "4g", 0, 0.216, 0]], "relaxed_in": "r²SCAN+rVV10", "starting_structure": "a calculated one from the Materials Project"}, "values": {"sites": {"Rb": {"Vzz_1e21_V_per_m2": 3.32, "asymmetry": 0.68, "Vzz_axis": "along a (towards a neighbouring Rb)", "isotope": "87Rb", "quadrupole_coupling_size_MHz": 10.7, "highest_NQR_line_MHz": 5.75}, "Pt": {"Vzz_1e21_V_per_m2": null}, "Te": {"Vzz_1e21_V_per_m2": -33.4, "asymmetry": 0.3}}}, "ground_state": {"method": "r²SCAN+rVV10", "program": "dft", "energy_above_hull_meV_per_atom": 0, "magnetic_order": "none"}, "notes_on_the_results": {"notes": ["In 10²¹ V/m², Vzz comes out as +8.73 (asymmetry 0.83) at Pt. That isn't given as a value, since it's what is left of large parts that cancel, on which our codes have disagreed.", "Where the asymmetry is near 1, Vzz's sign and axis say little."]}, "run_times": {"this_property": ["r²SCAN+rVV10 single point with electric field gradients (5 atoms, 288 k-points): 12 s on 4 vCPUs (AMD EPYC)."]}}